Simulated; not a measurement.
{"formula": "BaAg3Sb2", "space_group": "C2/m", "property": "electric field gradients and quadrupole couplings", "method": {"name": "r²SCAN+rVV10", "program": "dft", "known_error": "In our tests on 74 crystals, 83 quadrupole couplings of various elements lay typically 10% from the measured ones, and within 25% four times in five, though small ones can be far off."}, "notes": ["The gradients are for atoms at rest. Vzz is the tensor's principal value of largest size. A coupling is the size of eQVzz/h, for the isotope's tabulated quadrupole moment Q (Stone, IAEA, INDC(NDS)-0833, 2021). A site's number counts its element's sites in the structure's order.", "Spin–orbit coupling is left out, which can move the gradients at and beside Sb. In our tests it moved some heavy elements' by next to nothing, and Bi's in Bi₂Se₃ by over half."], "caution": "Some of these results are doubtful; see the notes after them.", "values": {"sites": {"Ba": {"Vzz_1e21_V_per_m2": 0.81, "asymmetry": 0.67, "isotope": "137Ba", "quadrupole_coupling_size_MHz": 4.63, "highest_NQR_line_MHz": 2.48}, "Ag1": {"Vzz_1e21_V_per_m2": 5.53, "asymmetry": 0.3}, "Ag2": {"Vzz_1e21_V_per_m2": -3.82, "asymmetry": 0.07}, "Ag3": {"Vzz_1e21_V_per_m2": 6.46, "asymmetry": 0.19}, "Sb1": {"Vzz_1e21_V_per_m2": -4.35, "asymmetry": 0.17, "Vzz_axis": "along c", "isotope": "121Sb", "quadrupole_coupling_size_MHz": 57.1, "highest_NQR_line_MHz": 17.0}, "Sb2": {"Vzz_1e21_V_per_m2": 31.2, "asymmetry": 0.08, "Vzz_axis": "towards a neighbouring Sb", "isotope": "121Sb", "quadrupole_coupling_size_MHz": 410, "highest_NQR_line_MHz": 123}}}, "structure": {"cell": {"a": 17.511, "b": 4.648, "c": 8.31, "beta": 114.95}, "sites": [["Ba", "4i", 0.1457, 0, 0.0712], ["Ag", "4i", 0.0411, 0, 0.3873], ["Ag", "4i", 0.3057, 0, 0.538], ["Ag", "4i", 0.4101, 0, 0.3499], ["Sb", "4i", 0.1935, 0, 0.698], ["Sb", "4i", 0.4768, 0, 0.808]], "relaxed_in": "r²SCAN+rVV10", "starting_structure": "a calculated one from the Alexandria database"}, "ground_state": {"method": "r²SCAN+rVV10", "program": "dft", "energy_above_hull_meV_per_atom": 28, "magnetic_order": "none"}, "notes_on_the_results": {"notes": ["At Sb1, a coarser mesh of k-points changes the gradient by 9%.", "By Löwdin's projections, Sb1's p orbital along the axis of Vzz holds 1.37 electrons, and the two across it 1.33 each on average; Sb2's p orbital along the axis of Vzz holds 1.06 electrons, and the two across it 1.39 each on average. These counts move charge from anions to cations, so they compare only between sites with like neighbours, and to about 0.03 electron. In our tests such counts followed large changes of a gradient, but not always those of about 10%.", "At Ba, Ag1, Ag2 and Ag3, a coarser mesh of k-points may change the gradient by up to a quarter, or by 0.04 × 10²¹ V/m² where it is small."]}, "run_times": {"this_property": ["r²SCAN+rVV10 single point with electric field gradients, 2 runs (12 atoms): 21 s (288 k-points) and 33 s (648 k-points) on 16 vCPUs (AMD EPYC).", "r²SCAN+rVV10 single point (12 atoms, 288 k-points): 20 s on 16 vCPUs (AMD EPYC).", "Together these used 20 vCPU-minutes."]}}